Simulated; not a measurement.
{"material": "amorphous Hf₀.₇Ge₀.₃O₂ on monolayer MoSe₂", "family": "amorphous insulators on monolayer channels", "design": {"channel": "MoSe2", "host": "Hf", "guest": "Ge", "share": 0.3, "nitrogen": 0}, "what": "one periodic stack of amorphous Hf₀.₇Ge₀.₃O₂ and monolayer MoSe₂, with two interfaces", "formula": "Hf28Mo12Ge12H8O84Se24", "method": "A stack is periodic, with one perfect trigonal prismatic sheet of 12 formula units between the two faces of a film of the insulator. The film was melted and quenched alone by the learned potential PET-MAD, with every mass set to 25 u, and four hydrogens on each face, which extra anions balance (two H₂O in an oxide). Restraints kept it within 21 Å, the anions apart, and each hydrogen on an anion near its face. That potential, with D3's dispersion, laid the sheet on the film and set the stack's height. Then r²SCAN+rVV10 relaxed its atoms for up to about eight steps at Γ, and r²SCAN at one other k-point lined up the sheet and the film's middle by the potentials at their atoms. The insulator's edges are medians over 6 cells of the glass alone, which PET-MAD quenched and r²SCAN relaxed. They are from PBE0 with 1/ε∞ of exact exchange, in one snapshot of PET-MAD's zero-point and 300 K vibrations. The sheet is cut from the 2H crystal, as r²SCAN+rVV10 relaxes that. Its edges are the free sheet's in HSE06, each moved as spin–orbit coupling moves r²SCAN's. The code is our DFT code, but for the crystal, the spin–orbit shifts and the glass's ε∞, which are VASP's.", "check_against_measurements": {"summary": "This method failed its check, against 20 barriers for holes by photoemission on MoS₂ and WS₂ of one or more layers. A change of insulator was 1.31 eV off (root mean square), where 0.5 was allowed and predicting no change gives 1.28. The values were 1.0 eV off, and the worst, one each of TiO₂ and ZnO, 2.5 eV. Three changes of channel on silica were 0.95 eV off, against 0.57. Six conduction edges by internal photoemission were from 0.4 eV too low to 1.4 eV too high. These figures are from before hydrogen was tethered to the anions in the melt. The channel's gap, which the barrier for electrons subtracts, is unchecked, as are the density, the permittivity and the bonds.", "properties": {}}, "caveats": ["The barriers rest on the dipoles of the film's faces, which the potential and the assumed amount of hydrogen set, and the standard errors leave that out. The potential feels no long-range field, and nothing keeps a film unpolarised. So a stack's barriers are for the film's middle, between faces whose own can differ by 2 eV. An insulator that is grown on a sheet may meet it quite differently, and its screening of the sheet's gap isn't included.", "A stack has a gap if r²SCAN gives it over 0.3 eV at its one k-point. The others are averaged in, and the mean is unsound if they are the majority.", "By our own rule, a cell is partly crystallised if its cations' strongest Bragg peak is over half a perfect crystal's. Glassy ones have 0.15 to 0.4 of it, and some lie between.", "The hybrid's gaps of these glasses can miss those of real films by about 2 eV either way. Silica's is 9.9 eV against a measured 8.9 (Afanas'ev and Stesmans, 2000).", "The quick quench leaves defects in some films, such as molecules of water, or silicon with under four anions."], "this_stack": {"electron_barrier_ev": 1.455, "hole_barrier_ev": 2.807, "r2scan_gap_at_one_k_point_ev": 2.002}, "mean_of_all_stacks": {"electron_barrier_ev": 1.415, "hole_barrier_ev": 2.844, "percent_with_a_gap": 100.0}, "partly_crystallised": false, "strongest_bragg_peak_of_the_cations": 0.226, "closest_pair_across_without_hydrogen": {"atoms": "Se–O", "angstrom": 2.92}, "hydrogens_on_no_anion": 0, "oxygens_with_two_or_more_hydrogens": 1, "quench_ps": 13.8, "structure_from_learned_potential": {"lattice_angstrom": [[11.46, 0.0, 0.0], [-5.73, 9.924, 0.0], [0.0, 0.0, 25.728]], "sites_fractional": [["Mo", 0.1576, 0.6849, 0.0607], ["Se", 0.8255, 0.3522, 0.9974], ["Se", 0.8247, 0.3521, 0.1263], ["Mo", 0.3249, 0.0203, 0.0597], ["Se", 0.9905, 0.6842, 0.9967], ["Se", 0.9922, 0.6858, 0.1257], ["Mo", 0.1583, 0.1859, 0.0607], ["Se", 0.8236, 0.8504, 0.9977], ["Se", 0.8252, 0.8514, 0.1256], ["Mo", 0.3249, 0.5192, 0.0614], ["Se", 0.9911, 0.1867, 0.9974], ["Se", 0.9926, 0.1858, 0.1253], ["Mo", 0.4923, 0.8522, 0.0608], ["Se", 0.158, 0.5178, 0.9969], ["Se", 0.159, 0.5207, 0.1258], ["Mo", 0.4923, 0.3523, 0.0612], ["Se", 0.1565, 0.0186, 0.9959], ["Se", 0.1583, 0.0192, 0.1244], ["Mo", 0.6574, 0.6842, 0.0618], ["Se", 0.3258, 0.353, 0.9968], ["Se", 0.3249, 0.3521, 0.1252], ["Mo", 0.825, 0.0187, 0.0614], ["Se", 0.4917, 0.6848, 0.997], ["Se", 0.4908, 0.6859, 0.1258], ["Mo", 0.6598, 0.1856, 0.0616], ["Se", 0.3253, 0.8519, 0.9961], ["Se", 0.3246, 0.8551, 0.1229], ["Mo", 0.8249, 0.5181, 0.0618], ["Se", 0.4942, 0.187, 0.9964], ["Se", 0.4908, 0.1845, 0.125], ["Mo", 0.9912, 0.8512, 0.0611], ["Se", 0.659, 0.5188, 0.9972], ["Se", 0.6575, 0.5175, 0.1257], ["Mo", 0.9916, 0.3529, 0.0619], ["Se", 0.6597, 0.0193, 0.9969], ["Se", 0.6577, 0.0179, 0.1256], ["O", 0.5112, 0.7707, 0.4868], ["O", 0.8204, 0.0398, 0.6227], ["O", 0.3214, 0.5663, 0.5643], ["O", 0.2776, 0.8655, 0.4941], ["Hf", 0.9321, 0.1621, 0.5644], ["Hf", 0.1223, 0.2691, 0.337], ["O", 0.0991, 0.5672, 0.6645], ["O", 0.6216, 0.2276, 0.5187], ["Hf", 0.2881, 0.4727, 0.6328], ["O", 0.8908, 0.5727, 0.3523], ["Hf", 0.9592, 0.3683, 0.6569], ["O", 0.0253, 0.7684, 0.5382], ["Ge", 0.6882, 0.9085, 0.4704], ["Hf", 0.7978, 0.0178, 0.7021], ["Hf", 0.7945, 0.3464, 0.4842], ["O", 0.8331, 0.3742, 0.2715], ["Hf", 0.8379, 0.3498, 0.7686], ["O", 0.9485, 0.701, 0.6673], ["Hf", 0.909, 0.1155, 0.8261], ["O", 0.4434, 0.0464, 0.4162], ["O", 0.8231, 0.4181, 0.6858], ["O", 0.1612, 0.9458, 0.6162], ["Hf", 0.5092, 0.2427, 0.3823], ["O", 0.2918, 0.7871, 0.7136], ["O", 0.8377, 0.28, 0.4189], ["Hf", 0.7307, 0.5857, 0.4028], ["O", 0.8656, 0.2273, 0.7141], ["O", 0.2512, 0.1922, 0.6855], ["O", 0.4718, 0.3429, 0.2403], ["O", 0.4931, 0.9896, 0.5465], ["Hf", 0.0773, 0.9633, 0.5487], ["O", 0.527, 0.2729, 0.6986], ["O", 0.8918, 0.0279, 0.8919], ["Hf", 0.9443, 0.9122, 0.4056], ["O", 0.0979, 0.2179, 0.5164], ["O", 0.9596, 0.042, 0.3325], ["O", 0.2569, 0.4617, 0.3561], ["Hf", 0.808, 0.6495, 0.537], ["O", 0.5754, 0.0277, 0.661], ["O", 0.0901, 0.3598, 0.5977], ["O", 0.9126, 0.722, 0.4378], ["Hf", 0.6051, 0.1386, 0.5971], ["O", 0.4218, 0.2433, 0.4504], ["O", 0.331, 0.7669, 0.2246], ["Hf", 0.7039, 0.8433, 0.5957], ["O", 0.7746, 0.9919, 0.7785], ["O", 0.9382, 0.261, 0.3432], ["O", 0.5143, 0.8042, 0.5911], ["O", 0.1208, 0.7319, 0.2882], ["O", 0.1788, 0.2294, 0.2704], ["O", 0.0974, 0.1946, 0.7992], ["O", 0.5249, 0.5719, 0.407], ["O", 0.4015, 0.9391, 0.3102], ["O", 0.9717, 0.0263, 0.7021], ["Ge", 0.5817, 0.4044, 0.7443], ["Ge", 0.412, 0.2582, 0.6511], ["Hf", 0.5168, 0.9563, 0.3672], ["O", 0.0192, 0.5017, 0.7667], ["O", 0.8934, 0.0575, 0.4326], ["O", 0.8561, 0.1392, 0.2445], ["Hf", 0.2333, 0.306, 0.7507], ["Hf", 0.3102, 0.1713, 0.2614], ["Ge", 0.8044, 0.7543, 0.2797], ["O", 0.2743, 0.1013, 0.5244], ["Ge", 0.5614, 0.4799, 0.281], ["O", 0.4543, 0.758, 0.3673], ["O", 0.7431, 0.8616, 0.2603], ["O", 0.0698, 0.9895, 0.4678], ["Ge", 0.7996, 0.5522, 0.6637], ["Hf", 0.2301, 0.2053, 0.4672], ["O", 0.9609, 0.8309, 0.2491], ["O", 0.6617, 0.5448, 0.4796], ["O", 0.2458, 0.7119, 0.8092], ["O", 0.7885, 0.7457, 0.3485], ["O", 0.7577, 0.5283, 0.5978], ["O", 0.1642, 0.1952, 0.3967], ["O", 0.4295, 0.3834, 0.7679], ["O", 0.8182, 0.2558, 0.601], ["O", 0.6889, 0.3853, 0.7866], ["O", 0.2959, 0.796, 0.6119], ["O", 0.6547, 0.017, 0.4332], ["Hf", 0.8159, 0.3648, 0.3462], ["O", 0.6495, 0.8342, 0.6744], ["Hf", 0.2025, 0.5871, 0.7336], ["O", 0.1763, 0.6074, 0.5016], ["O", 0.9463, 0.3171, 0.512], ["O", 0.4587, 0.1812, 0.6051], ["O", 0.7448, 0.8029, 0.4475], ["Ge", 0.1035, 0.0262, 0.6664], ["Hf", 0.3605, 0.7759, 0.5403], ["O", 0.7099, 0.597, 0.2499], ["Hf", 0.4198, 0.0746, 0.4933], ["Ge", 0.8277, 0.0166, 0.2916], ["O", 0.8702, 0.8417, 0.5674], ["O", 0.7168, 0.0154, 0.3411], ["Hf", 0.4555, 0.8262, 0.6623], ["Ge", 0.8257, 0.1308, 0.3942], ["O", 0.0684, 0.8805, 0.3597], ["Hf", 0.0825, 0.7062, 0.4736], ["O", 0.1371, 0.693, 0.401], ["O", 0.3708, 0.6209, 0.6833], ["O", 0.7069, 0.3936, 0.4165], ["O", 0.8969, 0.5376, 0.5007], ["Ge", 0.4245, 0.5938, 0.3583], ["Hf", 0.5116, 0.5887, 0.4883], ["Ge", 0.0548, 0.7239, 0.3515], ["O", 0.3182, 0.4236, 0.483], ["O", 0.4092, 0.4001, 0.6284], ["O", 0.6092, 0.4344, 0.3399], ["Hf", 0.1574, 0.4278, 0.5196], ["O", 0.1485, 0.9311, 0.71], ["O", 0.7579, 0.9885, 0.5308], ["O", 0.6271, 0.6622, 0.5542], ["O", 0.6763, 0.5506, 0.7058], ["O", 0.3628, 0.1835, 0.3319], ["O", 0.0619, 0.0917, 0.6026], ["O", 0.8587, 0.2552, 0.8279], ["O", 0.6339, 0.1886, 0.348], ["Ge", 0.2783, 0.8585, 0.2638], ["O", 0.1516, 0.3822, 0.6979], ["Hf", 0.1473, 0.7924, 0.663], ["O", 0.2719, 0.4895, 0.7849], ["O", 0.4855, 0.5765, 0.2971], ["O", 0.2674, 0.9887, 0.2337], ["H", 0.8531, 0.1037, 0.2101], ["H", 0.833, 0.3031, 0.2513], ["H", 0.016, 0.7909, 0.2578], ["H", 0.3637, 0.721, 0.2465], ["H", 0.8448, 0.9465, 0.912], ["H", 0.2488, 0.7929, 0.7964], ["H", 0.3572, 0.5352, 0.8025], ["H", 0.1667, 0.6657, 0.831]]}, "structure_after_r2scan": {"lattice_angstrom": [[11.46, 0.0, 0.0], [-5.73, 9.924, 0.0], [0.0, 0.0, 25.728]], "sites_fractional": [["Mo", 0.0933, 0.6844, 0.061], ["Se", 0.7596, 0.3512, 0.9973], ["Se", 0.7597, 0.3517, 0.1269], ["Mo", 0.2596, 0.0179, 0.061], ["Se", 0.9262, 0.6845, 0.997], ["Se", 0.9272, 0.6846, 0.1262], ["Mo", 0.0942, 0.1845, 0.061], ["Se", 0.7603, 0.8511, 0.9976], ["Se", 0.7602, 0.851, 0.126], ["Mo", 0.2598, 0.5177, 0.0612], ["Se", 0.9267, 0.1864, 0.9972], ["Se", 0.9277, 0.1851, 0.1248], ["Mo", 0.427, 0.8513, 0.0613], ["Se", 0.0931, 0.5176, 0.9966], ["Se", 0.0942, 0.5191, 0.1263], ["Mo", 0.4272, 0.3517, 0.0615], ["Se", 0.0936, 0.0179, 0.9965], ["Se", 0.0944, 0.0188, 0.1264], ["Mo", 0.5933, 0.6837, 0.0612], ["Se", 0.2607, 0.3513, 0.9967], ["Se", 0.2604, 0.3513, 0.126], ["Mo", 0.7595, 0.0179, 0.0614], ["Se", 0.4267, 0.6843, 0.9967], ["Se", 0.4273, 0.6839, 0.1255], ["Mo", 0.5936, 0.1843, 0.0621], ["Se", 0.2603, 0.8513, 0.9964], ["Se", 0.2594, 0.8516, 0.1247], ["Mo", 0.7597, 0.5178, 0.0618], ["Se", 0.4278, 0.185, 0.9971], ["Se", 0.425, 0.1837, 0.1263], ["Mo", 0.9279, 0.8518, 0.0617], ["Se", 0.5936, 0.5173, 0.9967], ["Se", 0.593, 0.518, 0.1262], ["Mo", 0.9267, 0.3528, 0.0618], ["Se", 0.5937, 0.0187, 0.997], ["Se", 0.5928, 0.0169, 0.1267], ["O", 0.5275, 0.7691, 0.4868], ["O", 0.8376, 0.04, 0.6229], ["O", 0.3408, 0.5659, 0.5634], ["O", 0.2943, 0.8658, 0.4939], ["Hf", 0.9473, 0.1601, 0.5636], ["Hf", 0.1402, 0.272, 0.3378], ["O", 0.1172, 0.567, 0.6636], ["O", 0.6381, 0.2262, 0.5185], ["Hf", 0.3052, 0.4728, 0.6321], ["O", 0.908, 0.5716, 0.3525], ["Hf", 0.9765, 0.3679, 0.6563], ["O", 0.0432, 0.7679, 0.5391], ["Ge", 0.7027, 0.9057, 0.4706], ["Hf", 0.8166, 0.0175, 0.7026], ["Hf", 0.8099, 0.3468, 0.4843], ["O", 0.8504, 0.3717, 0.2722], ["Hf", 0.8553, 0.3478, 0.768], ["O", 0.964, 0.7009, 0.6643], ["Hf", 0.9262, 0.1149, 0.8267], ["O", 0.4625, 0.0481, 0.4164], ["O", 0.8415, 0.4186, 0.6845], ["O", 0.1815, 0.9465, 0.6157], ["Hf", 0.5247, 0.2427, 0.382], ["O", 0.3077, 0.7858, 0.7132], ["O", 0.8501, 0.2763, 0.42], ["Hf", 0.7462, 0.5849, 0.4033], ["O", 0.882, 0.2264, 0.7134], ["O", 0.269, 0.1896, 0.6849], ["O", 0.4884, 0.3475, 0.2401], ["O", 0.5095, 0.9881, 0.5462], ["Hf", 0.0952, 0.9626, 0.5487], ["O", 0.5464, 0.2725, 0.6957], ["O", 0.9077, 0.0269, 0.8921], ["Hf", 0.9615, 0.9113, 0.4063], ["O", 0.1124, 0.2165, 0.5161], ["O", 0.977, 0.0408, 0.3342], ["O", 0.2753, 0.4647, 0.3566], ["Hf", 0.8261, 0.6518, 0.5354], ["O", 0.5905, 0.0273, 0.6605], ["O", 0.1078, 0.3598, 0.5971], ["O", 0.9271, 0.7203, 0.4398], ["Hf", 0.6226, 0.1376, 0.5965], ["O", 0.4375, 0.2428, 0.45], ["O", 0.3536, 0.7872, 0.22], ["Hf", 0.7208, 0.8427, 0.5962], ["O", 0.7931, 0.9913, 0.7787], ["O", 0.9572, 0.2638, 0.3451], ["O", 0.5317, 0.8046, 0.5912], ["O", 0.1411, 0.7315, 0.2884], ["O", 0.1945, 0.2329, 0.2711], ["O", 0.114, 0.1944, 0.7988], ["O", 0.5409, 0.5739, 0.4079], ["O", 0.4166, 0.9415, 0.3108], ["O", 0.9912, 0.0283, 0.7022], ["Ge", 0.5985, 0.4021, 0.7423], ["Ge", 0.4282, 0.2557, 0.6495], ["Hf", 0.5361, 0.9603, 0.3664], ["O", 0.0366, 0.4991, 0.765], ["O", 0.9103, 0.0563, 0.4331], ["O", 0.8794, 0.1418, 0.247], ["Hf", 0.2489, 0.3032, 0.7498], ["Hf", 0.3263, 0.1764, 0.2605], ["Ge", 0.8217, 0.7531, 0.2806], ["O", 0.2913, 0.1021, 0.5245], ["Ge", 0.5783, 0.482, 0.2814], ["O", 0.474, 0.7618, 0.3674], ["O", 0.7597, 0.86, 0.262], ["O", 0.088, 0.9888, 0.4679], ["Ge", 0.8156, 0.5509, 0.6618], ["Hf", 0.2472, 0.2056, 0.4675], ["O", 0.9791, 0.8322, 0.2511], ["O", 0.6761, 0.5421, 0.4799], ["O", 0.274, 0.7103, 0.8087], ["O", 0.806, 0.745, 0.3497], ["O", 0.7741, 0.5269, 0.5958], ["O", 0.1827, 0.1975, 0.397], ["O", 0.4452, 0.3788, 0.7653], ["O", 0.8353, 0.255, 0.6004], ["O", 0.7048, 0.3823, 0.7846], ["O", 0.3128, 0.795, 0.6114], ["O", 0.6709, 0.0148, 0.4333], ["Hf", 0.834, 0.3634, 0.3468], ["O", 0.6665, 0.8351, 0.6748], ["Hf", 0.2201, 0.5865, 0.7334], ["O", 0.1924, 0.6073, 0.5029], ["O", 0.9625, 0.3172, 0.5118], ["O", 0.4745, 0.1787, 0.6032], ["O", 0.7628, 0.8017, 0.4488], ["Ge", 0.1209, 0.025, 0.6658], ["Hf", 0.3775, 0.7754, 0.5402], ["O", 0.729, 0.5961, 0.251], ["Hf", 0.4363, 0.0748, 0.4935], ["Ge", 0.8468, 0.0157, 0.2924], ["O", 0.8875, 0.8434, 0.5664], ["O", 0.736, 0.0187, 0.3409], ["Hf", 0.4722, 0.8261, 0.6622], ["Ge", 0.8427, 0.1298, 0.3948], ["O", 0.0866, 0.8774, 0.3619], ["Hf", 0.1001, 0.7061, 0.4739], ["O", 0.152, 0.6875, 0.4015], ["O", 0.3882, 0.6207, 0.6823], ["O", 0.7232, 0.3936, 0.4168], ["O", 0.9147, 0.5376, 0.5004], ["Ge", 0.4429, 0.5973, 0.3585], ["Hf", 0.5273, 0.5864, 0.4892], ["Ge", 0.0729, 0.7215, 0.3513], ["O", 0.3335, 0.4209, 0.4834], ["O", 0.4234, 0.3971, 0.6269], ["O", 0.6233, 0.4349, 0.3407], ["Hf", 0.1729, 0.4265, 0.5195], ["O", 0.1629, 0.9276, 0.7094], ["O", 0.7727, 0.9871, 0.531], ["O", 0.6453, 0.6634, 0.5542], ["O", 0.6927, 0.5491, 0.704], ["O", 0.3804, 0.1864, 0.3308], ["O", 0.0789, 0.0909, 0.6025], ["O", 0.8744, 0.2534, 0.8271], ["O", 0.6505, 0.1891, 0.3481], ["Ge", 0.2949, 0.8648, 0.2635], ["O", 0.1692, 0.3812, 0.6971], ["Hf", 0.1634, 0.7901, 0.662], ["O", 0.2917, 0.4887, 0.7833], ["O", 0.5055, 0.5812, 0.2977], ["O", 0.2784, 0.9926, 0.2347], ["H", 0.9004, 0.1208, 0.213], ["H", 0.8552, 0.3039, 0.2515], ["H", 0.0303, 0.7866, 0.2568], ["H", 0.3854, 0.7355, 0.2388], ["H", 0.8521, 0.9523, 0.9144], ["H", 0.2833, 0.7969, 0.8003], ["H", 0.3762, 0.5354, 0.8016], ["H", 0.2114, 0.6717, 0.8372]]}, "definitions": "The barrier for holes is the channel's valence edge less the insulator's, and that for electrons is the insulator's conduction edge less the channel's. By our own rule, the glass's valence edge passes over one filled level for every 20 anions, which in oxides usually puts it 0.2 to 0.7 eV under the highest, and with nitrogen can put it further. Its conduction edge passes over up to as many empty levels that are spread over fewer than ten atoms.", "run_times": ["r²SCAN and HSE06 on the channel in our DFT code, 2 runs (3 to 12 atoms): 10 to 58 s each on 16 vCPUs (AMD EPYC).", "melt, quench and vibrations of the glass with PET-MAD, 6 runs (102 atoms): 838 to 933 s each on 4 vCPUs (Intel Xeon).", "r²SCAN relaxation of the glass in our DFT code, 6 runs (102 atoms): 213 to 309 s each on 16 vCPUs (AMD EPYC).", "levels of the glass in our DFT code, once with HSE06 and twice with dielectric-dependent PBE0, 6 runs (102 atoms): 456 to 827 s each on 16 vCPUs (AMD EPYC, Intel Xeon).", "melt and quench of the film with PET-MAD, 16 runs (132 atoms): 987 to 2,175 s each on 4 vCPUs (AMD EPYC, Intel Xeon).", "relaxation of the sheet on the film with PET-MAD and D3, 16 runs (168 atoms): 378 to 940 s each on 4 vCPUs (AMD EPYC, Intel Xeon).", "r²SCAN+rVV10 relaxation of the stack in our DFT code, 16 runs (168 atoms): 111 to 201 s each on 16 vCPUs (AMD EPYC)."]}